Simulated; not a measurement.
{"what": "Modifying a surface, as before an etch: added HCl, on hydroxylated monoclinic HfO₂(001), with 7.6 bridging OH per nm²", "coverage": "4 HCl molecules in the cell, which is 3.8 per nm², or 1 for each (1×1) cell of the unreconstructed face", "series": "The coverage changes, through 1, 2, 4, 6 and 8 in the cell.", "method": "Plane-wave PAW DFT in our DFT code, with a smooth cutoff centred on 570 eV, a Γ-centred 2×2 mesh, a dipole correction, and Gaussian smearing of 0.02 eV, extrapolated to zero. Slabs and gases were relaxed in r²SCAN+rVV10. RPBE, rev-vdW-DF2 and HSE06 are single points on the r²SCAN+rVV10 structures and lattice, and of those only rev-vdW-DF2 has dispersion. The cell keeps the untreated lattice, so a modified layer can be strained. Energies have no zero-point, thermal or spin–orbit terms, and none is a barrier. Each slab's energy had a search for lower electronic states, spin-polarised ones included (a lighter one in HSE06). Each gas is the lowest of a few shapes, in each functional's own lowest spin, which needn't be the measured ground state.", "starting_surface": "Hf₃₂H₁₆O₇₂, over 105.5 Å². The slab was cut from the bulk crystal, with 4 trilayers, of which the lowest is held. Water was split on it, at places that were sought with the learned potential PET-MAD and ranked in r²SCAN+rVV10. Its back has the same ending, which is held too.", "search": "Basin hopping with short anneals, on the learned potentials PET-MAD-XS and PET-MAD-S (1.6), which have no spin, tried 10,634 structures, with the added atoms on the surface, in its bonds and beneath it. The lowest structures on like materials, at a lower coverage (repeated at other sites) and with other added elements were also tried here, first on a learned potential. The surface's own atoms could move, but none was added or lost. A structure didn't count if a molecule had come off (but for a hydride that hydrogen bonds hold), if two like added atoms had bonded, if one lay among the held atoms, or if it stood over 6 Å above the starting top. DFT calculated 16 of them and relaxed 3, with PET-MAD-S choosing the optimiser's steps. The lowest in this cell needn't be the real surface's form, nor one that it can reach.", "known_errors": "This surface's values haven't been checked against measurements. On elemental metals, r²SCAN+rVV10 overbound 14 measured adatoms by a mean 12% of their bonds (0.41 eV), and RPBE erred by 5%. Against nine measured enthalpies of reactions among main-group gases, the bare electronic energies were off by a mean 2% (0.16 eV) in r²SCAN+rVV10, 8% in RPBE, 5% in rev-vdW-DF2 and 2% in HSE06. Against four of tungsten's fluorides, which also lack spin–orbit coupling, r²SCAN+rVV10 overbound by a mean 7% (0.9 eV). Removal energies haven't been checked against measurements, and aren't etch rates. They can jump by several eV between coverages, with how well the hole heals. Of about 1,600 whose remaining atoms another calculation also reached, a fifth were over 10% lower with the rest in its lowest known form. RPBE's removal energies can be far below the others'. In one test each on Si, TiN and HfO₂, relaxing the slabs in RPBE at its own volume raised them by 1, 5 and 19% (up to 0.65 eV), which closed under a fifth of that difference. A second search, twice as hard and from another seed, ended over 0.05 eV a cell above or below the first in 3 of 78 plain overlayers, and in 33 of 76 rebuilt layers. Those 33 differed by a median 3% of the mean reaction energy (0.04 eV), and four by over 10%. On the same structures and one k-point, VASP differed from our DFT code by a mean 0.7% in both 173 reaction energies (0.01 eV) and 100 removal energies (0.03 eV).", "lowest_structure_in_r²SCAN+rVV10": "The added atoms lie on the surface, and break none of its back bonds. Still whole: 0 of the 4 HCl.", "reaction_energies_eV (negative is downhill)": [{"reaction": "HCl(g) → HCl(surface, split or whole)", "mean_from_the_starting_surface": {"r²SCAN+rVV10": -1.6, "RPBE": -0.7, "rev-vdW-DF2": -1.34, "HSE06": -1.26}, "methods_on_its_sign": "they agree", "mean_from_2_to_4_in_the_cell": {"r²SCAN+rVV10": -1.45, "RPBE": -0.61, "rev-vdW-DF2": -1.2, "HSE06": -1.14}}], "taking_off_an_atom": {"about": "The energy to take one atom of the surface into the gas, alone or with ligands from within 5 Å. PET-MAD-S ranked up to 12 unlike atoms that have enough within that reach, mostly with only their own and the nearest others, and DFT relaxed what the easiest of those left behind. That had no further search, so each value is an upper bound on its reaction's energy in this cell. A lone atom was taken from a modified site. Bonds and moves are net changes, since a like atom can drop into the hole. Only these products were tried.", "from_this_surface": [{"leaves_as": "H₂O(g)", "its_unpaired_electrons_in_r²SCAN+rVV10": 0, "energy_eV": {"r²SCAN+rVV10": 1.73, "RPBE": 0.43, "rev-vdW-DF2": 1.37, "HSE06": 1.27}, "methods_on_the_sign": "they agree", "bonds_cut": {"Hf–O": 2, "O–H": 1}, "its_ligands": "It had 1 of its 2 ligands, and took 1 from other atoms.", "atoms_tried": 5, "largest_move_of_the_rest_Å": 0.57}]}, "the_modified_layer": {"about": "All in r²SCAN+rVV10, as means over each group. For the surface's own atoms, two numbers are the values before and after the modification. Bonds are judged by distance. A back bond joins two of the starting surface's atoms, other than H and terminal groups, and counts as broken once it's 25% longer or another atom has gone into it. ICOHP (more negative for a stronger covalent bond, and not a bond energy) and the bond order ICOBI come from our DFT code's own, still provisional projection, and compare only between bonds of the same elements. Bader's charges are left out where their basins are in doubt. Löwdin's depend on the projection, and show only trends.", "added_atoms": [{"atoms": "4 Cl, bonded to 1 Hf", "height_over_those_Å": 2.3, "Bader_charge_e": -0.73, "Löwdin_charge_e": -0.48, "Cl–Hf": {"length_Å": 2.575, "ICOHP_eV": -3.62, "ICOBI": 0.57}}, {"atoms": "4 H, bonded to 1 O", "height_over_those_Å": 0.95, "Bader_charge_e": 0.63, "Löwdin_charge_e": 0.41, "H–O": {"length_Å": 0.967, "ICOHP_eV": -9.1, "ICOBI": 0.75}}], "lowest_and_highest_added_atom_over_the_starting_top_Å": [0.15, 0.74], "mean_distance_to_the_nearest_like_added_atom_Å": {"H": 5.09, "Cl": 5.09}, "the_surface's_atoms": [{"atoms": "4 Hf, bonded to 1 Cl of the added atoms", "rise_Å": 0.12, "Bader_charge_e": [2.69, 2.72], "change_of_Löwdin_charge_e": -0.02, "back_bonds_an_atom": {"before": 6.0, "kept": 6.0}, "kept_back_bonds": {"to": "O", "length_Å": [2.093, 2.135], "ICOHP_eV": [-5.05, -4.51], "ICOBI": [0.62, 0.535]}}, {"atoms": "4 O, bonded to 1 H of the added atoms", "rise_Å": -0.04, "Bader_charge_e": [-1.28, -1.29], "change_of_Löwdin_charge_e": 0.05, "back_bonds_an_atom": {"before": 2.0, "kept": 2.0}, "kept_back_bonds": {"to": "Hf", "length_Å": [1.985, 2.076], "ICOHP_eV": [-6.67, -4.95], "ICOBI": [0.88, 0.571]}}], "broken_back_bonds_in_the_cell": 0}, "levels_eV": {"about": "The edges are the highest filled and lowest empty levels on the mesh, from the vacuum over the top face. The whole slab's are often states of its untreated back. They are a thin slab's, which may be surface states, and aren't the bulk's ionisation energy or electron affinity.", "edges": {"r²SCAN+rVV10": {"before": {"whole_slab": [-7.09, -2.26]}, "after": {"whole_slab": [-7.97, -3.49]}}, "HSE06": {"before": {"whole_slab": [-7.82, -1.85]}, "after": {"whole_slab": [-8.61, -3.1]}}}, "rise_of_the_vacuum_level_over_the_held_atoms'_potential": {"r²SCAN+rVV10": 1.19, "RPBE": 1.22, "rev-vdW-DF2": 1.13, "HSE06": 1.21}}, "other_structures": {"others_that_r²SCAN+rVV10_relaxed_to_within_0.01_to_0.2_eV_a_cell": 0}, "structure": {"about": "Relaxed in r²SCAN+rVV10, in Cartesian Å, and without its 76 deepest atoms.", "cell": [[10.179, 0.0, 0.0], [0.0, 10.368, 0.0], [0.0, 0.0, 31.0]], "added": ["Cl 4.59 1.04 14.21", "Cl 9.68 1.04 14.21", "Cl 9.68 6.23 14.21", "Cl 4.59 6.23 14.21", "H 7.04 6.37 13.62", "H 1.95 6.37 13.62", "H 1.94 1.19 13.62", "H 7.03 1.19 13.62"], "others": ["H 8.44 3.18 13.53", "H 3.36 3.18 13.53", "H 8.45 8.36 13.53", "H 3.36 8.36 13.53", "H 5.86 9.67 13.10", "H 0.77 9.67 13.10", "H 0.77 4.49 13.10", "H 5.86 4.49 13.10", "O 7.89 8.92 12.96", "O 2.80 8.92 12.96", "O 2.80 3.73 12.96", "O 7.89 3.73 12.96", "O 7.23 6.36 12.68", "O 2.14 1.17 12.68", "O 2.14 6.36 12.68", "O 7.23 1.17 12.68", "O 0.37 9.36 12.27", "O 5.46 9.36 12.27", "O 5.46 4.18 12.27", "O 0.37 4.18 12.27", "Hf 8.88 0.20 11.91", "Hf 3.79 0.20 11.91", "Hf 3.79 5.39 11.91", "Hf 8.88 5.38 11.91", "Hf 6.73 7.95 11.42", "Hf 1.64 7.95 11.42", "Hf 1.64 2.77 11.42", "Hf 6.73 2.77 11.42", "O 10.09 1.66 11.13", "O 5.00 1.66 11.13", "O 5.00 6.84 11.13", "O 10.09 6.84 11.13", "O 8.28 9.14 10.45", "O 3.19 9.14 10.45", "O 3.19 3.96 10.45", "O 8.28 3.96 10.45", "O 2.69 1.28 10.22", "O 2.69 6.46 10.22", "O 7.78 1.28 10.22", "O 7.78 6.46 10.22", "O 5.93 8.71 9.60", "O 0.84 8.71 9.60", "O 0.84 3.52 9.60", "O 5.93 3.52 9.60"]}, "run_times": ["r²SCAN+rVV10 relaxation of the starting surface in our DFT code, with other functionals' single points (120 atoms): 681 s on 16 vCPUs (AMD EPYC).", "r²SCAN+rVV10 relaxations of a gas in our DFT code, with other functionals' single points, 2 runs (2 to 3 atoms): 291 to 800 s each on 8 vCPUs (AMD EPYC).", "relaxations with the treatment undone, on the learned potential PET-MAD-S (1.6): 36 s on 16 vCPUs (AMD EPYC 9755).", "HSE06 single points in our DFT code, from r²SCAN+rVV10's states, 2 runs (120 to 125 atoms): 62 to 97 s each on one H200.", "basin hopping on the learned potentials PET-MAD-XS and PET-MAD-S (1.6), 2 runs (128 atoms): 2,383 to 2,922 s each on 16 vCPUs (AMD EPYC, Intel Xeon).", "r²SCAN+rVV10 relaxations of a coverage's candidates in our DFT code, with other functionals' single points (128 atoms): 1,650 s on 16 vCPUs (AMD EPYC).", "relaxations with a learned potential, and not DFT, 3 runs (128 atoms): 1 to 2 s each on one shared H100.", "r²SCAN+rVV10 relaxations of the surfaces that products leave behind, in our DFT code, with other functionals' single points (125 atoms): 1,526 s on 16 vCPUs (Intel Xeon)."]}